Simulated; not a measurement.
{"property": "core-level binding energies and their shifts (XPS)", "surface": "bare W(110)", "species": "RuO4 (ruthenium tetroxide), after a reaction on the surface. It is split into Ru (bonded to the surface's W) and 4 × O (bonded to the surface's W). Within the adsorbate 4 Ru–O bonds opened.", "structure_from": "r²SCAN+rVV10 in our DFT code relaxed it, after a search with a learned potential. That search was for the whole adsorbate and met this product on the way, so other products may lie lower, and the barrier to it wasn't calculated. In that functional it lies at -14.59 eV from the clean slab and the free adsorbate.", "series": ["Core levels of the products of the adsorption of compounds of Ru on bare W(110), changing the ligands", "Core levels of the products of the adsorption of RuO4 on the close-packed faces of bare metals, changing the metal", "Core levels of the products of the adsorption of RuO4 on the metals, nitrides and oxides that meet in selective deposition, changing the surface"], "slab": "The slab was cut from the bulk crystal, with 4 atomic layers. The lowest 2 are held at the bulk's places. Here its cell has 64 W, Ru and 4 O in all, on 1.13 nm², which makes 0.88 of the added species per nm².", "definition": "A binding energy is the energy that takes one electron out of that atom's core shell, with the other electrons relaxed and the nuclei held, as in the main line of an X-ray photoelectron spectrum (XPS). It counts from the Fermi level. For a shift from a gas, the clean face's work function is added. A shift is this line less the other, so that a positive one is a higher binding energy. Its initial-state part is the change in the depth of the shell's Kohn–Sham level without a hole, and its final-state part is the rest, which is negative where the hole is better screened. Satellites, multiplets and vibrations are left out.", "method": "Plane-wave PAW DFT in VASP 6.6.1, in r²SCAN, RPBE and PBEsol, all on that one structure, with a cutoff of 450 eV, real-space projectors, Gaussian smearing of 0.15 eV, a Γ-centred 3×3 mesh, and the Coulomb kernel cut off across the vacuum. The PAW files are W_sv_GW, Ru and O. Each energy is the difference of two self-consistent total energies, with and without the hole (ΔSCF). The hole is spherical and has no spin, and the rest of the core is frozen. The runs have no spin. The electron goes to the Fermi level. Our own classical correction, for a charge and its mirror image with the calculated dipole, takes out the repulsion of the hole's periodic images. Charges are Bader's, from critic2, and count the hole's own. They're only a rough guide to a shift, since a hole makes its atom's basin swell, and the border between two atoms of one element moves easily. So a species' gain of Bader electrons overstates what the hole draws from the slab, most of all where its atom is bonded to the surface. A bond here is a distance within about 0.4 Å of the sum of two covalent radii.", "scale": "The calculation gives only differences, so each functional is made to match one measured line of each element, which no shift depends on: Ru 3d5/2 at 280 eV from the Fermi level in ruthenium (as given by the X-Ray Data Booklet); O 1s at 539.9 eV in H2O gas (as given by Ozaki et al., 2016); W 4f7/2 at 31.4 eV from the Fermi level in tungsten (as given by the X-Ray Data Booklet).", "known_errors": "Our lab check was on faces of metals, clean and with atoms or small molecules. r²SCAN missed 19 measured shifts of the substrate's own top atoms by 0.07 eV on average, or 20% of their mean size (RPBE by 0.06 eV and PBEsol by 0.06 eV), and by 0.1 at most, and had the right sign in 15 of the 15 of 0.2 eV or more. It missed 34 binding energies by 0.20 eV on average, or 0.05% (RPBE by 0.26 eV and PBEsol by 0.27 eV), and by 0.7 at most. In a change of those from one species or surface to another it missed by 0.29 eV, or 23% of the changes' mean size. That met our own marks. It had no case like this one, with such a species on this sort of substrate, so these values' errors may be larger. A transition metal's own line in a compound is less sure: r²SCAN missed 6 measured shifts of Ti, Cr, Fe and Co between gases by 0.45 eV on average, or 18% (HSE06 by 0.30 eV). The scale of Ru is set in a metallic crystal, and carries over to other materials less well. On such scales r²SCAN's binding energies of gases were off from measurements by -0.1 to +0.1 eV for Sn, -1.2 to -0.3 eV for Ti, -1.1 to -0.3 eV for Cr, +0.3 to +0.4 eV for Fe and +0.2 to +0.9 eV for Co (at most 0.3%), and no other element was tested. A distance between such a line and another element's has that error too, and shifts between like compounds should be surer. On the molecules by which we chose the PAW files, r²SCAN's shifts differed on average from those of all-electron PySCF, whose whole core relaxes, by 0.34 eV for Ru (5%; 3 molecules; 0.07 eV in the final-state part alone), 0.03 eV for O (2%; 8 molecules; 0.05 eV in the final-state part alone) and 0.07 eV for W (1%; 4 molecules; 0.03 eV in the final-state part alone). In tests on Al, Cu or Ru, a line moved by 0.02 eV on average and 0.07 at most with the holes twice as far apart, at the same coverage (6 holes, in PBEsol); by 0.01 eV on average and 0.02 at most with a finer k-mesh (6 holes, in PBEsol); by 0.04 eV on average and 0.14 at most with a cutoff of 600 eV and exact projectors (6 holes, in r²SCAN). At the top of a tall species the holes' distance moved one by 0.11 eV. No thicker slab of a metal was tested. No shift of a surface species from a free molecule was checked against measurements, and such a one also has the error of the face's vacuum level. The lines are for this coverage, and include the field of the species in the other cells. In three PBEsol tests outside metals, a quarter of the coverage moved a line by 0.14 to 0.37 eV, or 14 to 27% of the species' change to the vacuum level. A line also depends on its structure: bonds 0.02 Å shorter moved one molecule's Hf 4f by 0.22 eV.", "not_calculated": "The lines of 1 further sort of atom in or beside the species.", "substrate": {"about": "Its own lines are of a hole in a supercell of 64 atoms of the bulk crystal, at the slab's calculated lattice. The scales' crystals have lattices of their own, so even a pure metal's line can differ a little from the one that sets its scale.", "binding_energy_eV": {"W 4f7/2": {"r²SCAN": 31.39, "RPBE": 31.39, "PBEsol": 31.39}}, "clean_face's_work_function_eV": {"r²SCAN": 4.92, "RPBE": 4.68, "PBEsol": 4.92}, "work_function_with_the_species_in_r²SCAN_eV": 4.52}, "lines": [{"line": "Ru 3d5/2", "atom": "Ru1", "which_is": "Ru, bonded to 4 W of the surface", "atoms_like_it_with_itself": 1, "bond_lengths_ang": {"surface W": [2.34, 2.42, 2.78, 2.85]}, "height_over_the_clean_face's_outermost_heavy_atom_ang": 1.8, "binding_energy_eV": {"r²SCAN": 278.95, "RPBE": 278.94, "PBEsol": 278.95}, "shifts": [{"from": "free RuO4's Ru bonded to 4 O", "eV": {"r²SCAN": -11.79, "RPBE": -11.25, "PBEsol": -10.97}, "initial-state_part_in_r²SCAN_eV": -7.56, "final-state_part_in_r²SCAN_eV": -4.23}], "in_r²SCAN": {"bader_charge_without_and_with_the_hole_e": [-0.47, -0.57], "species'_gain_of_bader_electrons_with_the_hole": 1.1, "correction_for_the_hole's_images_already_included_eV": 0.0}}, {"line": "O 1s", "atom": "O2", "which_is": "O, bonded to 3 W of the surface", "atoms_like_it_with_itself": 4, "bond_lengths_ang": {"surface W": [2.01, 2.07, 2.09]}, "height_over_the_clean_face's_outermost_heavy_atom_ang": 1.2, "binding_energy_eV": {"r²SCAN": 530.42, "RPBE": 530.5, "PBEsol": 530.7}, "shifts": [{"from": "free RuO4's O bonded to Ru", "eV": {"r²SCAN": -3.98, "RPBE": -3.97, "PBEsol": -3.8}, "initial-state_part_in_r²SCAN_eV": -1.12, "final-state_part_in_r²SCAN_eV": -2.86}], "in_r²SCAN": {"bader_charge_without_and_with_the_hole_e": [-1.15, -0.78], "species'_gain_of_bader_electrons_with_the_hole": 0.67, "range_of_the_like_atoms'_initial-state_shifts_from_this_one_eV": [-0.03, 0.03], "correction_for_the_hole's_images_already_included_eV": 0.0}}, {"line": "W 4f7/2", "atom": "W3", "which_is": "surface W bonded to 10 W, and to 2 O and Ru of the species", "atoms_like_it_with_itself": 1, "bond_lengths_ang": {"W": "2.72 to 3.23", "species O": [2.06, 2.09], "species Ru": [2.85]}, "height_over_the_clean_face's_outermost_heavy_atom_ang": 0.1, "binding_energy_eV": {"r²SCAN": 31.88, "RPBE": 31.84, "PBEsol": 31.84}, "shifts": [{"from": "the substrate's own line", "eV": {"r²SCAN": 0.49, "RPBE": 0.45, "PBEsol": 0.45}, "initial-state_part_in_r²SCAN_eV": 0.66, "final-state_part_in_r²SCAN_eV": -0.17}], "in_r²SCAN": {"bader_charge_without_and_with_the_hole_e": [0.86, 0.3], "correction_for_the_hole's_images_already_included_eV": 0.0}}, {"line": "W 4f7/2", "atom": "W4", "which_is": "surface W bonded to 10 W, and to 2 O of the species", "atoms_like_it_with_itself": 1, "bond_lengths_ang": {"W": "2.67 to 3.19", "species O": [2.05, 2.09]}, "height_over_the_clean_face's_outermost_heavy_atom_ang": 0.1, "binding_energy_eV": {"r²SCAN": 31.62, "RPBE": 31.6, "PBEsol": 31.6}, "shifts": [{"from": "the substrate's own line", "eV": {"r²SCAN": 0.23, "RPBE": 0.21, "PBEsol": 0.21}, "initial-state_part_in_r²SCAN_eV": 0.37, "final-state_part_in_r²SCAN_eV": -0.14}], "in_r²SCAN": {"bader_charge_without_and_with_the_hole_e": [0.63, 0.09], "correction_for_the_hole's_images_already_included_eV": 0.0}}, {"line": "W 4f7/2", "atom": "W5", "which_is": "surface W bonded to 10 W, and to O and Ru of the species", "atoms_like_it_with_itself": 2, "bond_lengths_ang": {"W": "2.70 to 3.19", "species O": [2.08], "species Ru": [2.78]}, "height_over_the_clean_face's_outermost_heavy_atom_ang": 0.1, "binding_energy_eV": {"r²SCAN": 31.46, "RPBE": 31.45, "PBEsol": 31.46}, "shifts": [{"from": "the substrate's own line", "eV": {"r²SCAN": 0.07, "RPBE": 0.06, "PBEsol": 0.07}, "initial-state_part_in_r²SCAN_eV": 0.22, "final-state_part_in_r²SCAN_eV": -0.15}], "in_r²SCAN": {"bader_charge_without_and_with_the_hole_e": [0.41, -0.16], "range_of_the_like_atoms'_initial-state_shifts_from_this_one_eV": [0.0, 0.12], "correction_for_the_hole's_images_already_included_eV": 0.0}}, {"line": "W 4f7/2", "atom": "W6", "which_is": "surface W bonded to 10 W, and to O of the species", "atoms_like_it_with_itself": 6, "bond_lengths_ang": {"W": "2.63 to 3.19", "species O": [2.01]}, "height_over_the_clean_face's_outermost_heavy_atom_ang": 0.0, "binding_energy_eV": {"r²SCAN": 31.26, "RPBE": 31.26, "PBEsol": 31.26}, "shifts": [{"from": "the substrate's own line", "eV": {"r²SCAN": -0.13, "RPBE": -0.13, "PBEsol": -0.13}, "initial-state_part_in_r²SCAN_eV": 0.01, "final-state_part_in_r²SCAN_eV": -0.14}], "in_r²SCAN": {"bader_charge_without_and_with_the_hole_e": [0.34, -0.22], "range_of_the_like_atoms'_initial-state_shifts_from_this_one_eV": [-0.04, 0.26], "correction_for_the_hole's_images_already_included_eV": 0.0}}], "agreement_of_the_functionals": {"shifts_whose_sign_they_agree_on": 5, "shifts_whose_sign_they_disagree_on": 0, "other_shifts_within_0.1_eV_of_zero_in_one_or_more": 1, "their_mean_span": "0.18 eV, or 6% of the shifts' mean size"}, "clean_face's_top_atoms'_binding_energies_in_r²SCAN_eV": ["W bonded to 10 W, 0.0 Å deep: 31.16", "W bonded to 14 W, 2.2 Å deep: 31.40"], "structure": {"about": "In Å, with z along the outward normal. The atoms with lines are numbered, and the rest of the species and the slab's nearest atoms follow.", "cell_ang": [[10.951, 0.0, 0.0], [-3.65, 10.325, 0.0], [0.0, 0.0, 19.0]], "atoms": ["Ru1 0.00 0.00 0.00", "O2 -1.64 2.97 -0.59", "W3 -1.95 1.22 -1.70", "W4 -3.85 -1.29 -1.78", "W5 1.70 -1.35 -1.74", "W6 -2.95 3.85 -1.83", "O -2.49 -2.28 -0.60", "O 3.17 -0.40 -0.61", "O -3.49 0.40 -0.60", "W -4.75 1.30 -1.86", "W 4.44 -1.39 -1.85", "W -2.88 -3.89 -1.79", "W 3.51 1.25 -1.78", "W -1.01 -1.37 -1.72", "W -0.16 3.80 -1.78", "W 0.77 1.28 -1.80", "W -3.73 6.36 -1.86", "W -3.80 2.53 -3.99", "W -1.98 5.12 -4.00", "W -2.88 -0.06 -3.97", "W -5.65 3.85 -1.86", "W 2.58 -3.90 -1.87", "W -4.72 -2.63 -4.02", "W 2.57 -0.03 -3.99", "W 0.74 -2.61 -4.00", "W -1.06 2.54 -3.99", "W -4.74 5.13 -4.01", "W -5.64 -0.04 -4.00", "W -0.16 -0.05 -3.98", "W 3.49 -2.62 -4.01", "W -2.01 -2.63 -4.00", "W -5.65 -3.92 -1.87"]}, "run_times": ["the ground state of a slab in VASP, in PBEsol and then RPBE and then r²SCAN (69 atoms): 5,934 s on 16 vCPUs (AMD EPYC).", "a core hole of a slab in VASP, in PBEsol and then RPBE and then r²SCAN, 6 runs (69 atoms): 4,407 to 10,328 s each on 16 vCPUs (AMD EPYC, Intel Xeon)."]}